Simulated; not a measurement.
{"formula": "K3Ag3As2", "space_group": "R-3m", "property": "Bader charges", "method": {"name": "r²SCAN+rVV10, with Bader's analysis of the density", "program": "our DFT code", "known_error": "In our tests on over 100 crystals, our DFT code's and VASP's mean charges of an element differed by 0.01 e in the median, and by about 0.3 e at most, in perchlorates, where our DFT code's match a calculation with all the electrons."}, "notes": ["A Bader charge is not an oxidation state: in a salt it's usually smaller, and in an alloy it also counts how the atoms share the space.", "Our own script averages the atoms' charges, and gives any maximum of the density on a bond between two like atoms of a non-metal or metalloid to those atoms.", "The remaining notes are on the crystal's structure and ground state.", "The gap in r²SCAN+rVV10 is typically 20 to 30% too narrow, by our tests."], "structure": {"cell": {"a": 5.909, "c": 21.313}, "sites": [["K", "3a", 0, 0, 0], ["K", "6c", 0, 0, 0.4089], ["Ag", "9d", 0.5, 0, 0.5], ["As", "6c", 0, 0, 0.2557]], "relaxed_in": "r²SCAN+rVV10", "starting_structure": "a measured one from the Crystallography Open Database"}, "values": {"mean_charges_e": {"K": 0.77, "Ag": -0.14, "As": -0.95}, "mean_basin_volumes_Å3": {"K": 22.2, "Ag": 25.2, "As": 36.3}}, "ground_state": {"method": "r²SCAN+rVV10", "program": "our DFT code", "energy_above_hull_meV_per_atom": 0, "magnetic_order": "none"}, "run_times": {"this_property": ["Our DFT code, r²SCAN+rVV10 single point with Bader charges (8 atoms, 196 k-points): 18 s on 4 vCPUs (AMD EPYC)."]}}